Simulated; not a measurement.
{"formula": "TaPd15Sn4", "space_group": "P4/mmm", "property": "relaxed structure and formation energy", "method": {"name": "r²SCAN", "program": "dft", "known_error": "On alloys and other crystals with few anions or none in our tests, it missed measured formation enthalpies by 0.05 eV per atom and volumes by 1.5% on average. Its competing phases and elements may have used any of our builds. Put on one zero, their energies agreed within 0.13 meV per atom in nine of ten, but about one magnetic run in fifty ended in another state."}, "notes": ["A learned potential took the relaxation's first steps, and DFT finished it. No distortion of lower symmetry was looked for, except any that an order of spins or orbitals brings, so the crystal may be unstable against one.", "The values with spin–orbit coupling rest on a further run, with no atom moved. All the others leave it out.", "The hull is built from a list of measured and predicted phases of these elements, in the same method. Most of those were relaxed by a learned potential and then loosely by DFT, which in a few left the potential's cell as it was.", "In our tests the cohesive energies of 22 transition metals missed by 0.4 eV per atom on average, and a compound carries its elements' errors in proportion.", "The states at the Fermi level are averaged over about 0.1 eV.", "A label such as Pd1 counts that element's sites, in the structure's order.", "The formation energy is relative to bcc Ta, fcc Pd (ferromagnetic in r²SCAN, unlike the real metal; the moments lower that metal by about 10 meV per Pd atom) and grey Sn.", "Our list of phases has no other structure of this formula, so none was compared.", "r²SCAN puts grey tin, the reference for Sn, about 0.1 eV per atom too far below white tin, the metal (against the real difference in Mehl et al., arXiv:2010.07168). So a metal's formation energy can be about 0.1 eV too high for each Sn atom, as our fit to measured intermetallics also finds, with a wide scatter. That changes its energy above the hull only where elemental Sn is a competing phase."], "values": {"formation_energy_eV_per_atom": -0.503, "energy_above_hull_meV_per_atom": 0, "cohesive_energy_eV_per_atom": 4.63, "band_gap_eV": 0.0, "states_at_fermi_level_per_eV_per_atom": 0.14, "unenhanced_sommerfeld_coefficient_mJ_per_K2_per_mol_of_atoms": 0.33, "density_g_per_cm3": 11.79, "volume_Å3_per_atom": 15.86, "magnetic_order": "none", "formation_energy_with_spin_orbit_eV_per_atom": -0.499, "band_gap_with_spin_orbit_eV": 0.0, "states_at_fermi_level_with_spin_orbit_per_eV_per_atom": 0.14, "dimensions_of_bonding": 3, "is_polar": false, "nearest_neighbours_Å": {"Pd–Pd": 2.74, "Ta–Pd": 2.74, "Pd–Sn": 2.78}, "neighbours": {"Ta": "12 Pd (8 at 2.74 and 4 at 2.82 Å) [cuboctahedron]", "Pd1": "8 Pd at 2.74 Å and 4 Ta at 2.82 Å [cuboctahedron]", "Pd2, Pd3, Pd4 and Pd6": "4 Sn at 2.78 to 2.85 Å and 8 Pd at 2.82 to 2.86 Å [cuboctahedron]", "Pd5": "2 Ta at 2.74 Å, 8 Pd (2 at 2.74, 4 at 2.82 and 2 at 2.85 Å) and 2 Sn at 2.93 Å [cuboctahedron]", "Sn1 and Sn2": "12 Pd at 2.78 to 2.93 Å [cuboctahedron]"}, "shortest_distances_of_other_pairs_Å": {"Sn–Sn": 3.98, "Ta–Ta": 3.98}, "lowest_mixture_of_other_formulas": [{"formula": "TaPd12Sn3", "space_group": "P4/mmm", "share_of_atoms": 0.8, "formation_energy_eV_per_atom": -0.502, "structure_is_from": "Alexandria"}, {"formula": "Pd3Sn", "space_group": "Pm-3m", "share_of_atoms": 0.2, "formation_energy_eV_per_atom": -0.5, "structure_is_from": "the Materials Project"}], "energy_above_that_mixture_meV_per_atom": -2}, "structure": {"cell": {"a": 3.984, "c": 19.977}, "sites": [["Ta", "1a", 0, 0, 0], ["Pd", "1c", 0.5, 0.5, 0], ["Pd", "2e", 0, 0.5, 0.5], ["Pd", "2h", 0.5, 0.5, 0.1959], ["Pd", "2h", 0.5, 0.5, 0.3987], ["Pd", "4i", 0, 0.5, 0.0941], ["Pd", "4i", 0, 0.5, 0.2984], ["Sn", "2g", 0, 0, 0.2014], ["Sn", "2g", 0, 0, 0.4004]], "relaxed_in": "r²SCAN", "before_relaxation": {"source": "a calculated one from the Alexandria database", "space_group": "P4/mmm", "cell": {"a": 4.022, "c": 20.169}, "sites": [["Ta", "1a", 0, 0, 0], ["Pd", "1c", 0.5, 0.5, 0], ["Pd", "2e", 0, 0.5, 0.5], ["Pd", "2h", 0.5, 0.5, 0.1959], ["Pd", "2h", 0.5, 0.5, 0.399], ["Pd", "4i", 0, 0.5, 0.0941], ["Pd", "4i", 0, 0.5, 0.2986], ["Sn", "2g", 0, 0, 0.2014], ["Sn", "2g", 0, 0, 0.4003]]}}, "notes_on_the_results": {"notes": ["The relaxed crystal is itself among the listed phases, one from Alexandria.", "No lower state came from starting with parallel spins."]}, "run_times": {"relaxation_and_ground_state": ["The learned potential PET-MAD, first guess at the structure, which DFT may not use (20 atoms): 15 s on 4 vCPUs (AMD EPYC).", "r²SCAN single point, 4 runs (20 atoms): from 26 s (98 k-points, light settings) to 51 s (98 k-points, spin-polarised, light settings) on 4 vCPUs (Intel Xeon), summing to 2.6 min.", "r²SCAN single point (20 atoms, 676 k-points): 37 s on 16 vCPUs (Intel Xeon).", "r²SCAN relaxation (20 atoms, 128 k-points, 4 steps): 23 s on 16 vCPUs (Intel Xeon).", "r²SCAN single point with band energies (20 atoms, 144 k-points, bands at 96 k-points): 33 s on 16 vCPUs (Intel Xeon).", "r²SCAN single point with density of states (20 atoms, 50 k-points, 400-point k-mesh for the density of states): 19 s on 16 vCPUs (Intel Xeon).", "r²SCAN+SOC single point with density of states (20 atoms, 50 k-points, 400-point k-mesh for the density of states): 79 s on 16 vCPUs (Intel Xeon).", "Together these used 62 vCPU-minutes."]}}